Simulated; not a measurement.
{"formula": "Ca11GaSb9", "space_group": "Iba2", "property": "Bader charges", "method": {"name": "r²SCAN+rVV10, with Bader's analysis of the density", "program": "our DFT code", "known_error": "In our tests on over 100 crystals, our DFT code's and VASP's mean charges of an element differed by 0.01 e in the median, and by about 0.3 e at most, in perchlorates, where our DFT code's match a calculation with all the electrons."}, "notes": ["Sites are numbered by element in the order of the structure's list, and are given only where an element's atoms differ by 0.05 e or more.", "A Bader charge is not an oxidation state: in a salt it's usually smaller, and in an alloy it also counts how the atoms share the space.", "Our own script averages the atoms' charges, and gives any maximum of the density on a bond between two like atoms of a non-metal or metalloid to those atoms.", "The values leave out spin–orbit coupling.", "The remaining notes are on the crystal's structure and ground state.", "Without spin–orbit coupling, a narrow gap in r²SCAN+rVV10 of a compound of Sb, Te, Hg or Tl can be too wide as well as too narrow.", "With spin–orbit coupling a gap in r²SCAN+rVV10 is usually too narrow, so it needn't be nearer the real one than the gap without."], "caution": "The crystal's structure or ground state is in some doubt; see the notes after the results.", "values": {"mean_charges_e": {"Ca": 1.39, "Ga": 0.07, "Sb": -1.71}, "charges_of_unlike_sites_e": {"Ca1": 1.38, "Ca2": 1.36, "Ca3": 1.38, "Ca4": 1.41, "Ca5": 1.4, "Ca6": 1.4, "Sb1": -2.04, "Sb2": -1.45, "Sb3": -1.66, "Sb4": -1.57, "Sb5": -1.98}, "mean_basin_volumes_Å3": {"Ca": 15.4, "Ga": 21.2, "Sb": 46.8}}, "structure": {"cell": {"a": 11.781, "b": 12.422, "c": 16.697}, "sites": [["Ca", "4a", 0, 0, 0], ["Ca", "8c", 0.0719, 0.2764, 0.0204], ["Ca", "8c", 0.0911, 0.2729, 0.3386], ["Ca", "8c", 0.1587, 0.1725, 0.6801], ["Ca", "8c", 0.1831, 0.4417, 0.8079], ["Ca", "8c", 0.183, 0.4474, 0.5517], ["Ga", "4a", 0, 0, 0.2846], ["Sb", "4b", 0, 0.5, 0.4284], ["Sb", "8c", 0.0356, 0.3905, 0.1822], ["Sb", "8c", 0.1307, 0.114, 0.177], ["Sb", "8c", 0.1445, 0.1367, 0.8674], ["Sb", "8c", 0.1773, 0.1784, 0.4978]], "relaxed_in": "r²SCAN+rVV10", "starting_structure": "a calculated one from the Materials Project"}, "ground_state": {"method": "r²SCAN+rVV10", "program": "our DFT code", "energy_above_hull_meV_per_atom": 0, "magnetic_order": "none"}, "notes_on_the_results": {"notes": ["The remaining notes are on the crystal's structure and ground state.", "The ground state's band edges weren't searched for again with spin–orbit coupling, so its gap with that may be too wide."]}, "run_times": {"this_property": ["Our DFT code, r²SCAN+rVV10 single point with Bader charges (42 atoms, 45 k-points): 2.2 min on 16 vCPUs (Intel Xeon)."]}}